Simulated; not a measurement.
{"compound": "Rh(hfac)3", "formula": "C15H3F18O6Rh", "g_per_mol": 724.1, "ligands_with_charges_guessed_from_their_bond_lengths": {"hfac": "FC(F)(F)C(=O)C=C([O-])C(F)(F)F, bound by 2 O in the start"}, "crystal": "This packing is hypothetical. The start is the measured structure of Cr(hfac)3 (at 91 K, Philip G. Jessop et al., 2002, doi:10.1021/ic020057h; COD 4318157), with its Cr replaced by Rh. A real crystal of the compound, if there is one, may pack or join in another way, which would probably make it less volatile. As it's used here, it's in P2_1/c and is made of molecules, with 4 C15H3F18O6Rh in a primitive cell.", "method": "Plane-wave PAW DFT in VASP 6.6.1, at 520 eV, without spin–orbit coupling. rev-vdW-DF2 relaxed the crystal, with its cell and in its starting symmetry unless a mode at Γ proved clearly unstable, and the free molecule. r²SCAN-D4, r²SCAN+rVV10 and, in all but the dearest crystals, PBE0-D4 are single points on those structures. The compound is taken to stay this crystal and to evaporate whole: melting, other crystal forms, the loss of a ligand and decomposition weren't calculated, so a value doesn't show that it can be sublimed. Each molecule is in a cube that keeps it over 9 Å from its images, with a dipole correction. The crystal's k-mesh is 2×2×1 for its energies, in a primitive cell of 8.7×13.0×19.0 Å, and repeats over at least 10.5 Å for its relaxation. PBE0's exact exchange is cut off at 7 Å in both phases. No larger or smaller molecule was tried in the vapour. Its vibrations weren't calculated, so it has no vapour pressure, and the crystal's stability is untested.", "known_errors": ["In a check against measurements, rev-vdW-DF2 met our marks for enthalpies and temperatures, but missed our mark for changes between like compounds. They're mostly halides, carbonyls, cyclopentadienyls and β-diketonates, with no amide or alkoxide. Some vibrations, single points and gases' shapes were redone after its first scores.", "On 69 measured crystals the enthalpy's mean error was 13% in rev-vdW-DF2, 13% in r²SCAN-D4, 19% in r²SCAN+rVV10 and 11% in PBE0-D4, with biases of +8%, +3%, +17% and +3%. Part of that is the measurements', as two of one compound differ by 13% on average, in the 39 that have several. In rev-vdW-DF2 the change between 92 like pairs was off by 14 kJ/mol (81% of its mean size), with the right sign in 40 of the 53 changes of 10 kJ/mol or more.", "On 29, the kelvins at which a measured pressure is reached were off by 8%, 12%, 8% and 12%, in that order of methods, and the pressures by a mean 1.0, 1.6, 1.0 and 1.7 powers of ten. For the 16 metal-organics, hypothetical packings included, log10 of the calculated pressure over the measured one averaged +1.2, +1.9, +0.1 and +2.4, and 9 M(acac)3's entropies of sublimation were 12 to 20% too high, which r²SCAN+rVV10's high enthalpies offset.", "Hypothetical packings were off by 24% in 25 enthalpies and 15% in 6 temperatures, in rev-vdW-DF2. The worst temperature, ZrBr4's, was off by -44%.", "A second DFT program, our DFT code, repeated 44 early crystals' static energies on the same structures. It differed by a mean 1.5% in r²SCAN+rVV10, but was always lower in rev-vdW-DF2: by 4 to 7% for compounds with carbon, and by up to 18% for halides.", "In small crystals, 680 eV (six tested) or finer grids (five) moved the static energies by 0.6% at most. Another 3 Å on the least vacuum and the mesh's least repeat (eleven) moved them by up to 0.3%, or 2% in SbI3. A larger cell for the vibrations moved six crystals' entropies by up to 1.6%, and their lowest optical modes by up to 7%, but in 39 whose first cell had forces of over 0.04 eV/Å it moved the entropy by up to 6%, and in 17 of those a low mode by 10 to 58%. ", "For a random 30 early molecules of over 35 atoms, a longer search of the gas's shapes, from another seed, gained at most 0.6 kJ/mol (0.3% of the static energy). "], "spin": {"net_unpaired_electrons": "0", "about": "No other spin of the crystal's own molecule was calculated."}, "sublimation": [{"change": "Rh(hfac)3, crystal → Rh(hfac)3, gas", "static_energy_kJ_per_mol": {"rev-vdW-DF2": 121.1, "r²SCAN-D4": 125.1, "r²SCAN+rVV10": 155.0, "PBE0-D4": 106.3, "range": "48.7 kJ/mol, 38% of their mean size"}, "enthalpy_at_298_K_kJ_per_mol_guessed_as_2RT_less": {"rev-vdW-DF2": 116.2, "r²SCAN-D4": 120.1, "r²SCAN+rVV10": 150.0, "PBE0-D4": 101.4, "range": "48.6 kJ/mol, 40% of their mean size"}}], "parts_of_the_first_static_energy_kJ_per_mol": {"parting_the_rigid_molecules_in_rev-vdW-DF2": 127.6, "their_relaxing_in_the_gas_in_rev-vdW-DF2": -6.4, "the_D4_term_of_r²SCAN-D4": 79.6, "the_D4_term_of_PBE0-D4": 128.7}, "in_rev-vdW-DF2": {"mean_bonds_Å": {"relaxed_crystal": {"Rh–O": 1.998}, "gas": {"Rh–O": 1.997}}, "crystal": {"density_g_per_cm3": 2.226, "short_contacts_between_molecules_Å": {"F···C": 2.98, "F···F": 2.74, "F···H": 2.53, "Rh···F": 3.97}, "space_group": "P2_1/c", "hall_symbol": "-P 2ybc", "cell_Å_and_degrees": [8.732, 13.015, 20.592, 90.0, 112.57, 90.0], "fractional_sites": "Rh 0.7439 0.9794 0.7726; F 0.6783 0.3078 0.8544; F 0.8328 0.2690 0.9640; F 0.9471 0.2890 0.8867; F 0.6220 0.8096 0.9419; F 0.6409 0.9471 0.0063; F 0.8667 0.8672 0.0109; F 0.6062 0.1147 0.5151; F 0.7739 0.9826 0.5536; F 0.8590 0.1376 0.5936; F 0.2218 0.1676 0.6552; F 0.1566 0.0392 0.5797; F 0.1779 0.0134 0.6883; F 0.3179 0.9421 0.8387; F 0.2627 0.8447 0.9140; F 0.3009 0.7752 0.8238; F 0.8351 0.6379 0.6558; F 0.6394 0.7464 0.5955; F 0.6068 0.6490 0.6765; O 0.7905 0.1197 0.8160; O 0.7110 0.9123 0.8535; O 0.7883 0.0324 0.6905; O 0.5013 0.0116 0.7331; O 0.9865 0.9479 0.8188; O 0.6835 0.8485 0.7190; C 0.7540 0.0687 0.9218; C 0.4984 0.0613 0.6196; C 0.9670 0.7921 0.7520; C 0.7841 0.1374 0.8760; C 0.7232 0.9638 0.9081; C 0.6670 0.0548 0.6331; C 0.4299 0.0425 0.6698; C 0.0469 0.8676 0.8016; C 0.7957 0.7887 0.7149; C 0.8119 0.2518 0.8962; C 0.7103 0.8961 0.9671; C 0.7263 0.0738 0.5729; C 0.2435 0.0647 0.6481; C 0.2344 0.8573 0.8445; C 0.7200 0.7038 0.6602; H 0.7557 0.0983 0.9716; H 0.4148 0.0843 0.5672; H 0.0418 0.7315 0.7425"}, "gas": {"Rh(hfac)3": {"search": "The learned potential OrbMol-v2 relaxed 16 shaken starts, with any groups turned, and no other isomer tried. DFT relaxed the shape that it has in the crystal's start, and the potential's lowest. They ended within 0.3 kJ/mol.", "ligand_atoms_at_bonding_distance": "Rh has 6 O", "dipole_D": 0.01, "structure_Å": "Rh 0.000 0.000 0.000; F 4.264 -2.739 1.490; F 4.275 -0.564 1.788; F 3.007 -1.840 3.051; F -0.145 -4.107 -2.214; F 2.031 -4.382 -2.139; F 1.162 -2.876 -3.481; F 0.361 3.449 3.125; F -1.580 3.002 4.049; F -1.500 3.909 2.050; F -1.481 -2.822 3.403; F -2.922 -1.360 4.185; F -3.314 -2.372 2.276; F 2.557 3.227 -2.198; F 2.669 1.479 -3.525; F 1.337 3.153 -4.021; F -3.130 2.325 -3.563; F -3.856 2.150 -1.498; F -3.734 0.367 -2.777; O 1.617 -0.461 1.077; O 0.154 -1.542 -1.259; O -0.187 1.642 1.121; O -1.080 -1.180 1.195; O 1.195 1.050 -1.207; O -1.699 0.491 -0.927; C 2.147 -2.428 -0.221; C -1.535 0.560 2.808; C -0.612 1.868 -2.586; C 2.318 -1.495 0.804; C 1.111 -2.383 -1.158; C -0.863 1.626 2.205; C -1.589 -0.732 2.279; C 0.719 1.716 -2.189; C -1.696 1.268 -1.941; C 3.486 -1.666 1.791; C 1.043 -3.457 -2.258; C -0.898 3.012 2.874; C -2.342 -1.831 3.050; C 1.830 2.409 -2.998; C -3.121 1.533 -2.460; H 2.864 -3.240 -0.295; H -2.048 0.747 3.746; H -0.816 2.493 -3.451"}}}, "run_times": ["r²SCAN single point on a molecule, to choose its spin, in VASP (43 atoms): 87 s on 16 vCPUs (Intel Xeon).", "rev-vdW-DF2 relaxation of a crystal and its cell in VASP (172 atoms): 5,240 s on 16 vCPUs (AMD EPYC).", "single points on a crystal, up to r²SCAN+rVV10, in VASP (172 atoms): 1,556 s on 16 vCPUs (AMD EPYC).", "single points on a crystal, up to PBE0, in VASP (172 atoms): 10,564 s on 32 vCPUs (AMD EPYC).", "rev-vdW-DF2 single point on a molecule in its crystal's shape, in VASP (43 atoms): 476 s on 16 vCPUs (AMD EPYC).", "a search of a molecule's shapes, with the learned potential OrbMol-v2 (43 atoms): 100 s on 8 vCPUs (AMD EPYC).", "rev-vdW-DF2 relaxation of a molecule in VASP, 2 runs (43 atoms): 1,672 to 5,285 s each on 16 vCPUs (AMD EPYC).", "single points on a molecule, up to r²SCAN+rVV10, in VASP (43 atoms): 967 s on 16 vCPUs (AMD EPYC).", "single points on a molecule, up to PBE0, in VASP (43 atoms): 1,145 s on 16 vCPUs (Intel Xeon)."]}